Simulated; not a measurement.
{"formula": "InF", "space_group": "Pbcm", "property": "one free layer's structure and bands, and the energy to peel it off the crystal", "method": {"name": "r²SCAN+rVV10, with HSE06 for the gap that is marked so", "program": "dft", "known_error": "In our tests its exfoliation energies lay within the wide scatter of measurements for three crystals and 35% under the one measurement for a fourth, the gaps of 11 monolayers were on average a fifth narrower than tunnelling spectra give on a substrate (which itself narrows them), and the ionisation energies of three dichalcogenides were within 0.15 eV of the usual values on a substrate, so that with the narrow gaps their affinities came out 0.4 to 0.6 eV too large, while wide-gap BN's ionisation energy was 1.5 eV too small. Those tests were all without HSE06."}, "notes": ["Here k is in the reciprocal vectors of the layer's cell.", "The layer's values leave out spin–orbit coupling.", "The layer was relaxed with about 14 Å of vacuum between its images, keeping its symmetry, and wasn't tested for distortions or unstable vibrations. Its cell is converged to about 0.3% by its stress, with any steps made between relaxations in fixed cells.", "The space group and the ground state are the bulk crystal's, as are the sizes of the errors in the later notes, though their warnings about the method hold for the layer too."], "caution": "Some of these results are doubtful; see the notes after them.", "structure": {"free_layer": {"layer_group_in_its_standard_setting": "pbma", "cell": {"a": 4.506, "b": 5.667, "gamma": 90.0}, "columns": ["element", "x", "y", "height_Å"], "atoms": [["In", 0.25, 0.499, -1.587], ["In", 0.75, 0.001, -1.587], ["In", 0.25, 0.999, 1.587], ["In", 0.75, 0.501, 1.587], ["F", 0.25, 0.1077, -0.616], ["F", 0.75, 0.3923, -0.616], ["F", 0.25, 0.6077, 0.616], ["F", 0.75, 0.8923, 0.616]], "relaxed_in": "r²SCAN+rVV10"}, "bulk_crystal": {"cell": {"a": 5.925, "b": 5.459, "c": 4.642}, "sites": [["In", "4d", 0.234, 0.0083, 0.25], ["F", "4d", 0.3887, 0.6107, 0.25]], "relaxed_in": "r²SCAN+rVV10", "starting_structure": "a calculated one, made by putting other elements into a structure from the Materials Project or the Crystallography Open Database and relaxing it with the learned potential PET-OMat"}}, "values": {"exfoliation_energy_meV_per_Å2": 26.1, "exfoliation_energy_meV_per_atom": 83, "layer_band_gap_eV": 1.92, "layer_gap_is_direct": false, "layer_least_direct_gap_eV": 2.18, "layer_valence_top_at": "Γ", "layer_conduction_bottom_at": "a point near k = (0.44, 0.47)", "layer_band_gap_hse06_eV": 2.26, "layer_ionisation_energy_eV": 5.0, "layer_electron_affinity_eV": 3.09, "layer_magnetic_order": "none", "layer_thickness_between_outermost_nuclei_Å": 3.17, "layer_strain_when_freed_percent": {"least": -2.9, "greatest": 3.8}, "layer_spacing_in_the_crystal_Å": 5.93, "shortest_contact_between_layers_Å": 3.62}, "ground_state": {"method": "r²SCAN+rVV10", "program": "dft", "energy_above_hull_meV_per_atom": 36, "magnetic_order": "none"}, "notes_on_the_results": {"notes": ["Where the edges lie is less sure than the gap, since other valleys may come close.", "In HSE06, by the DFT code, at the same positions and without spin–orbit coupling, the layer's gap is 2.26 eV, indirect by 0.28 eV. The crystal's gap in HSE06 is 0.91 eV.", "The shortest contact between the crystal's layers is In–In, which may be partly a chemical bond, unlike those in the van der Waals crystals of our tests.", "The remaining notes are on the crystal's structure and ground state.", "At its size, the gap in r²SCAN+rVV10 is typically 20 to 40% too narrow, by our tests, and can be under half the real one."]}, "run_times": {"this_property": ["r²SCAN+rVV10 single point, 8 runs (8 atoms): from 8 s to 25 s (both of those: 294 k-points) on 4 vCPUs (AMD EPYC), summing to 2.2 min.", "r²SCAN+rVV10 relaxation in a fixed cell, 5 runs (8 atoms, 42 k-points, cell with vacuum): from 8 s (3 steps) to 10 s (5 steps) on 16 vCPUs (AMD EPYC), summing to 45 s.", "r²SCAN+rVV10 single point with band energies (8 atoms, 20 k-points, bands at 43 k-points, cell with vacuum): 11 s on 16 vCPUs (AMD EPYC).", "r²SCAN+rVV10 single point with band energies, 3 runs (8 atoms, 20 k-points, cell with vacuum): from 24 s (bands at 31 k-points) to 27 s (bands at 27 k-points) on 4 vCPUs (AMD EPYC), summing to 76 s.", "HSE06 single point with band energies, 2 runs (8 atoms): 16 s (30 k-points, bands at 2 k-points) and 19 s (108 k-points, bands at 4 k-points) on 16 vCPUs (AMD EPYC).", "Together these used 38 vCPU-minutes."]}}